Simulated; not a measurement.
{"formula": "FrMoF6", "space_group": "Immm", "property": "Bader charges", "method": {"name": "r²SCAN+U (U = 2.7 eV on Mo), with Bader's analysis of the density", "program": "our DFT code", "known_error": "In our tests on over 100 crystals, our DFT code's and VASP's mean charges of an element differed by 0.01 e in the median, and by about 0.3 e at most, in perchlorates, where our DFT code's match a calculation with all the electrons."}, "notes": ["A Bader charge is not an oxidation state: in a salt it's usually smaller, and in an alloy it also counts how the atoms share the space.", "Our own script averages the atoms' charges, and gives any maximum of the density on a bond between two like atoms of a non-metal or metalloid to those atoms.", "The values leave out spin–orbit coupling.", "The remaining notes are on the crystal's structure and ground state.", "Nearly all the compounds of Fr from which the hull is built are copies of like elements' compounds, so a missing competing phase is likelier than usual.", "The gap in r²SCAN+U may be too narrow, but a U on Mo or W can also open a gap in a crystal that is really a metal.", "r²SCAN+U can choose the wrong magnetic order, or give one to a crystal that really has none.", "A U can give moments to a compound with one d electron that really has none, as it does the metal SrVO₃, and VO₂, whose ions really pair.", "With a U, an order of the d orbitals can distort a crystal far more than it really does."], "caution": "The crystal's structure or ground state is in some doubt; see the notes after the results.", "values": {"mean_charges_e": {"Fr": 0.99, "Mo": 3.01, "F": -0.67}, "mean_basin_volumes_Å3": {"Fr": 42.2, "Mo": 8.9, "F": 17.0}}, "structure": {"cell": {"a": 6.976, "b": 7.155, "c": 9.93}, "sites": [["Fr", "2a", 0, 0, 0], ["Mo", "2c", 0.5, 0.5, 0], ["F", "4i", 0, 0, 0.3078], ["F", "8n", 0.314, 0.3096, 0]], "relaxed_in": "r²SCAN+U (U = 2.7 eV on Mo)", "starting_structure": "a guess, made by putting other elements into another crystal's structure, with its cell estimated from like compounds, by learned potentials and a fit to DFT's volumes"}, "ground_state": {"method": "r²SCAN+U", "program": "our DFT code", "energy_above_hull_meV_per_atom": 0, "magnetic_order": "ferromagnetic", "kind_of_order_is_decided_in_this_method": false}, "notes_on_the_results": {"notes": ["The basins leave out 38% of the cell, where the density is under 0.001 electrons per bohr³.", "The remaining notes are on the crystal's structure and ground state.", "The crystal's relaxation began in space group Fm-3m with 8 atoms in the primitive cell, and didn't keep that symmetry.", "The magnetic order is undecided, since the lowest states are too close to rank with confidence."]}, "run_times": {"this_property": ["Our DFT code, r²SCAN+U single point with Bader charges (8 atoms, 192 k-points, spin-polarised): 68 s on 4 vCPUs (Intel Xeon)."]}}